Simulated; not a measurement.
{"formula": "Tl2HgSnS4", "space_group": "I-42m", "property": "orbital make-up of the electronic states", "method": {"name": "r²SCAN+rVV10, with Löwdin's projections of the states", "program": "our DFT code", "known_error": "In our tests on 61 crystals, our DFT code and VASP agreed within 0.05 eV on a centre and 1 point on a share nine times in ten, but another choice of orbitals often changes a share by 10 to 60% of itself, and typically moves a centre by 0.1 eV, or by 0.3 for an early metal's d and 0.7 for a metal's p."}, "notes": ["Our DFT code projects the states on free atoms' orbitals, made orthogonal by Löwdin's method, and our own script averages over energy, so counts and shares are approximate.", "A shell's centre is the mean energy of the middle 80% of its filled states, over all its element's atoms, and its marks are the means around their 10% and 90% points. Its count includes its share of the bonds, so a formally empty shell has one too.", "Energies are from the valence-band top, and states are counted down to −17 eV. A shell may have gaps between its marks, so its centre is a mean and needn't be a level. Weight in a distant band can pull a mark far out, and the centre too.", "The shares of the highest filled and the lowest empty state are means over any states that are degenerate with them. Those within 0.3 eV can differ, since a flatter band nearby can outweigh that state.", "The rest of the states lies in shells that aren't named, such as most elements' outer s, or in no orbital, as between the atoms. Most metals' empty p shells aren't projected on, so their neighbours' counts and shares take in part of that weight.", "These states are calculated without spin–orbit coupling, which would split Hg 5d, Sn 5p and Tl 6p.", "The remaining notes are on the crystal's structure and ground state.", "The gap in r²SCAN+rVV10 is typically 20 to 30% too narrow, by our tests.", "With spin–orbit coupling a gap in r²SCAN+rVV10 is usually too narrow, so it needn't be nearer the real one than the gap without."], "structure": {"cell": {"a": 7.768, "c": 6.754}, "sites": [["Tl", "4c", 0, 0.5, 0], ["Hg", "2a", 0, 0, 0], ["Sn", "2b", 0, 0, 0.5], ["S", "8i", 0.1694, 0.1694, 0.2716]], "relaxed_in": "r²SCAN+rVV10", "starting_structure": "a calculated one, made by putting other elements into a structure from the Materials Project or the Crystallography Open Database and relaxing it with the learned potential PET-OMat"}, "values": {"filled_shells": {"Tl 6s": {"electrons_per_atom": 1.8, "centre_eV": -4.43, "lower_mark_eV": -6.5, "upper_mark_eV": -1.1}, "Tl 6p": {"electrons_per_atom": 1.0, "centre_eV": null, "lower_mark_eV": null, "upper_mark_eV": -1.7}, "Hg 5d": {"electrons_per_atom": 10.0, "centre_eV": -6.67, "lower_mark_eV": -7.2, "upper_mark_eV": -5.2}, "Sn 5s": {"electrons_per_atom": 1.2, "centre_eV": -8.65, "lower_mark_eV": -13.8, "upper_mark_eV": -5.8}, "Sn 5p": {"electrons_per_atom": 2.0, "centre_eV": null, "lower_mark_eV": null, "upper_mark_eV": -2.7}, "S 3p": {"electrons_per_atom": 4.7, "centre_eV": -2.54, "lower_mark_eV": -5.9, "upper_mark_eV": -1.0}}, "shares_within_0.3_eV_of_the_valence_band_top_percent": {"S 3p": 70, "Tl 6s": 26, "Hg 5d": 1, "Tl 6p": 1, "the rest": 2}, "shares_within_0.3_eV_of_the_conduction_band_bottom_percent": {"Tl 6p": 52, "S 3p": 16, "Sn 5s": 7, "Sn 5p": 2, "Tl 6s": 1, "the rest": 22}, "shares_of_the_highest_filled_state_percent": {"S 3p": 71, "Tl 6s": 27, "Hg 5d": 1, "the rest": 1}, "shares_of_the_lowest_empty_state_percent": {"Tl 6p": 79, "Sn 5p": 2, "S 3p": 2, "the rest": 16}}, "ground_state": {"method": "r²SCAN+rVV10", "program": "our DFT code", "energy_above_hull_meV_per_atom": 15, "magnetic_order": "none"}, "notes_on_the_results": {"notes": ["Part of Tl 6p lies far down, among the s bands, which pull its lower mark down to −13.1 eV, and can pull its centre too, which comes out at −5.00 eV, so neither is given as a value.", "Part of Sn 5p lies far down, among the s bands, which pull its lower mark down to −12.8 eV, and can pull its centre too, which comes out at −6.34 eV, so neither is given as a value."]}, "run_times": {"this_property": ["Our DFT code, r²SCAN+rVV10 single point with density of states (8 atoms, 5×5×5 k-mesh, 11×11×11 k-mesh for the density of states): 22 s on 16 vCPUs (Intel Xeon)."]}}